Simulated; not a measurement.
{"formula": "Mg2Pd3Zn3", "space_group": "Pmmm", "property": "relaxed structure and formation energy", "method": {"name": "r²SCAN", "program": "dft", "known_error": "On alloys and other crystals with few anions or none in our tests, it missed measured formation enthalpies by 0.05 eV per atom and volumes by 1.5% on average. Its competing phases and elements may have used any of our builds. Put on one zero, their energies agreed within 0.13 meV per atom in nine of ten, but about one magnetic run in fifty ended in another state."}, "notes": ["A learned potential took the relaxation's first steps, and DFT finished it. No distortion of lower symmetry was looked for, except any that an order of spins or orbitals brings, so the crystal may be unstable against one.", "The hull is built from a list of measured and predicted phases of these elements, in the same method. Most of those were relaxed by a learned potential and then loosely by DFT, which in a few left the potential's cell as it was.", "In our tests the cohesive energies of 22 transition metals missed by 0.4 eV per atom on average, and a compound carries its elements' errors in proportion.", "The states at the Fermi level are averaged over about 0.1 eV.", "A label such as Pd1 counts that element's sites, in the structure's order.", "The formation energy is relative to hcp Mg, fcc Pd (ferromagnetic in r²SCAN, unlike the real metal; the moments lower that metal by about 10 meV per Pd atom) and hcp Zn.", "Our list of phases has no other structure of this formula, so none was compared."], "structure": {"cell": {"a": 4.123, "b": 4.184, "c": 6.903}, "sites": [["Mg", "2q", 0, 0, 0.243], ["Pd", "1b", 0.5, 0, 0], ["Pd", "1d", 0.5, 0, 0.5], ["Pd", "1e", 0, 0.5, 0], ["Zn", "1g", 0, 0.5, 0.5], ["Zn", "2t", 0.5, 0.5, 0.2444]], "relaxed_in": "r²SCAN", "before_relaxation": {"source": "a calculated one from the Alexandria database", "space_group": "Pmmm", "cell": {"a": 4.206, "b": 4.247, "c": 6.892}, "sites": [["Mg", "2q", 0, 0, 0.2433], ["Pd", "1b", 0.5, 0, 0], ["Pd", "1d", 0.5, 0, 0.5], ["Pd", "1e", 0, 0.5, 0], ["Zn", "1g", 0, 0.5, 0.5], ["Zn", "2t", 0.5, 0.5, 0.2444]]}}, "values": {"formation_energy_eV_per_atom": -0.508, "energy_above_hull_meV_per_atom": 55, "cohesive_energy_eV_per_atom": 3.03, "band_gap_eV": 0.0, "states_at_fermi_level_per_eV_per_atom": 0.32, "unenhanced_sommerfeld_coefficient_mJ_per_K2_per_mol_of_atoms": 0.76, "density_g_per_cm3": 7.86, "volume_Å3_per_atom": 14.89, "magnetic_order": "none", "dimensions_of_bonding": 3, "is_polar": false, "nearest_neighbours_Å": {"Mg–Pd": 2.66, "Pd–Zn": 2.66, "Zn–Zn": 2.71}, "neighbours": {"Mg": "6 Pd (2 at 2.66, 2 at 2.68 and 2 at 2.72 Å) and 6 Zn (2 at 2.74 and 4 at 2.94 Å)", "Pd1": "4 Mg at 2.66 Å, 4 Zn at 2.69 Å and 4 Pd at 2.94 Å [cuboctahedron]", "Pd2": "4 Mg at 2.72 Å and 8 Zn (4 at 2.74 and 4 at 2.94 Å) [cuboctahedron]", "Pd3": "4 Zn at 2.66 Å, 4 Mg at 2.68 Å and 4 Pd at 2.94 Å [cuboctahedron]", "Zn1": "4 Zn at 2.71 Å, 4 Mg at 2.74 Å and 4 Pd at 2.94 Å [cuboctahedron]", "Zn2": "6 Pd (2 at 2.66, 2 at 2.69 and 2 at 2.74 Å), 2 Zn at 2.71 Å and 4 Mg at 2.94 Å"}, "shortest_distances_of_other_pairs_Å": {"Mg–Mg": 3.35}, "lowest_mixture_of_other_formulas": [{"formula": "Mg2PdZn3", "space_group": "R-3m", "share_of_atoms": 0.375, "formation_energy_eV_per_atom": -0.409, "structure_is_from": "Alexandria"}, {"formula": "MgPd2Zn", "space_group": "P4/mmm", "share_of_atoms": 0.375, "formation_energy_eV_per_atom": -0.67, "structure_is_from": "OQMD"}, {"formula": "MgPd4Zn3", "space_group": "P4/mmm", "share_of_atoms": 0.25, "formation_energy_eV_per_atom": -0.634, "structure_is_from": "Alexandria"}], "energy_above_that_mixture_meV_per_atom": 55}, "notes_on_the_results": {"notes": ["No lower state came from starting with parallel spins."]}, "run_times": {"relaxation_and_ground_state": ["The learned potential PET-MAD, first guess at the structure, which DFT may not use (8 atoms): 11 s on 4 vCPUs (AMD EPYC).", "r²SCAN single point, 5 runs (8 atoms): from 9 s (280 k-points, light settings) to 19 s (720 k-points) on 4 vCPUs (AMD EPYC), summing to 69 s.", "r²SCAN relaxation, 2 runs (8 atoms, 5 steps): 9 s (336 k-points) and 11 s (720 k-points) on 16 vCPUs (AMD EPYC).", "r²SCAN single point with band energies (8 atoms, 392 k-points, bands at 318 k-points): 10 s on 16 vCPUs (AMD EPYC).", "Together these used 13 vCPU-minutes."]}}